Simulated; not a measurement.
{"formula": "Sc2RuIn", "space_group": "P4/mmm", "property": "optical response and colour of a metal", "method": {"name": "r²SCAN", "program": "dft", "known_error": "In our tests on 21 metals, its reflectance near 633 nm missed the measured one by 4 percentage points in the median, but by 19 to 28 in copper, TiN and AuAl₂, and in an earlier test by 38 in VN."}, "notes": ["The spectrum is that of independent particles, without local fields or spin–orbit coupling. The free electrons' damping isn't calculated, but taken as 0.1 eV. The transitions between bands are smeared by 0.1 eV, and their lifetimes, which would smooth peaks and dips, are left out.", "A reflectance is a flat surface's at normal incidence, and the colour is that of its mirror reflection in daylight. They and ε are means over polarisations. The film is free-standing and has that mean ε, and the sunlight is AM1.5G. The sphere is far smaller than the wavelength, and a value for a range is a mean over photon energy. The dip is the lowest clear local minimum from 390 to 750 nm, and its place is only rough.", "The lowest plasmon is taken as the first energy at which ε₁ rises through zero with an ε₂ under 2, or under 5 if that zero is sharp. The strongest peak of energy loss can lie far higher. Over 8 eV ε₁ often grazes zero, so the plasmon can be many eV wide, and another zero could have counted. Its energy hasn't been tested against measurement."], "structure": {"cell": {"a": 3.297, "c": 7.113}, "sites": [["Sc", "2g", 0, 0, 0.2117], ["Ru", "1c", 0.5, 0.5, 0], ["In", "1d", 0.5, 0.5, 0.5]], "relaxed_in": "r²SCAN", "starting_structure": "a measured one from the Crystallography Open Database"}, "values": {"unscreened_plasma_energy_of_free_electrons_eV": 4.34, "least_unscreened_plasma_energy_over_polarisations_eV": 3.74, "polarisation_of_plasmon_and_onset": "along c", "lowest_plasmon_eV": 12.51, "interband_onset_eV": null, "reflectance_percent": {"450 nm": 47, "550 nm": 49, "633 nm": 54, "650 nm": 55}, "permittivity_at_633_nm": {"ε1": 1.5, "ε2": 22}, "dip_in_reflectance": {"wavelength_nm": 410, "reflectance_percent": 44}, "interband_ε2": {"0.5 eV": 22, "0.75 eV": 24, "1 eV": 20, "1.25 eV": 21, "1.5 eV": 24, "2 eV": 21, "3 eV": 14, "5 eV": 9.0}, "colour_CIELAB": {"L*": 76, "a*": 1, "b*": 3, "C*": 3}, "sunlight_absorbed_by_an_opaque_piece_percent": 46, "daylight_through_a_10_nm_film_percent": 23, "width_of_hyperbolic_range_eV": 0.0, "absorption_of_a_small_sphere_in_water_um2_per_um3": {"400 to 700 nm": 14, "700 to 1350 nm": 5.1}, "mean_interband_ε2_from_800_to_2500_nm": 23}, "ground_state": {"method": "r²SCAN", "program": "dft", "energy_above_hull_meV_per_atom": 0, "magnetic_order": "none"}, "notes_on_the_results": {"notes": ["The free electrons' plasma energy is 4.34 eV (3.7 across c and 5.3 along c). The plasmon is given for light polarised along c, where the crystal conducts best. That polarisation's ε₁ first rises through zero at 1.17 eV, but with an ε₂ of 17 that is too damped to count as a plasmon. The lowest zero that is sharp, or has little loss, is the plasmon at 12.51 eV.", "Up to 8 eV, the mean ε₂ of the transitions between bands has local peaks of 35 at 0.6 eV, 26 at 1.7 eV and 19 at 4.1 eV. For light polarised along c, the ε₂ of the transitions between bands is already over 1 at 0.3 eV, the lowest energy that is looked at, so no onset is given. A clear window, in which it stays under 1 just above the plasmon, is looked for only where the plasmon lies under 5 eV.", "At 633 nm, by axis, ε is 2.6 + 24i across c and −0.49 + 19i along c.", "The absorption of a small sphere of it in water has no strong, clear peak between 0.5 and 5 eV, but rises to 53 μm² per μm³ by 5 eV. The sphere's plasmon needs ε₁ near −3.5 and a small ε₂.", "From 0.79 eV to 1.17 eV, ε₁ is negative for one polarisation and positive for another, and that is the widest of several such stretches. But to count as hyperbolic it has to be larger in size than ε₂ in both, and no such range is 0.05 eV wide. Within that stretch it comes nearest at 1.03 eV, where ε is 9.8 + 24i across c and −7.2 + 17i along c."]}, "run_times": {"this_property": ["r²SCAN single point with independent-particle optics (4 atoms, 726 k-points, 39 empty bands): 5.2 min on 4 vCPUs (Intel Xeon)."]}}